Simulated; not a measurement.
{"formula": "Ba5PuN4H2", "space_group": "Amm2", "property": "effective masses", "method": {"name": "r²SCAN without spin–orbit coupling or phonons, as the bare bands' conductivity masses, averaged over each edge's carriers at 300 K", "program": "The DFT code and BoltzTraP2 26.3.1"}, "notes": ["A carrier's mass is the harmonic mean over directions.", "The distance to the next band is the least at one k-point, among the states within 0.1 eV of the edge.", "A density-of-states mass is that of one band with both spins which would hold as many carriers.", "The moments are held in their order, which a real crystal may have lost at 300 K. Another order, even of nearly the same energy, can halve or double a heavy mass.", "Values are capped at 50 mₑ. A heavier mass is only rough, and the interpolation's noise can make it far too light.", "In reality an actinide's 5f bands are much changed by spin–orbit coupling and by correlation, which are left out, so the figures for any edge that is made of them are only a rough guide.", "Coordinates of k are in the reciprocal axes of the conventional cell.", "The remaining notes are on the crystal's structure and ground state.", "A partly filled 5f shell has several states in r²SCAN, and a calculation can end in one that is up to 0.1 eV per atom above the lowest, with another gap and another ranking of the magnetic orders.", "r²SCAN puts the filled 5f levels of plutonium too high and the empty ones too low, so the real gap may be much wider than r²SCAN's.", "With spin–orbit coupling a gap in r²SCAN is usually too narrow, so it needn't be nearer the real one than the gap without.", "r²SCAN can choose the wrong magnetic order, or give one to a crystal that really has none."], "caution": "Some of these results are doubtful; see the notes after them.", "structure": {"cell": {"a": 7.964, "b": 10.868, "c": 6.491}, "sites": [["Ba", "2a", 0, 0, 0], ["Ba", "8f", 0.2815, 0.1791, 0.4764], ["Pu", "2b", 0.5, 0, 0.9979], ["N", "4c", 0.2771, 0, 0.1997], ["N", "4e", 0.5, 0.1643, 0.8], ["H", "4d", 0, 0.2119, 0.7473]], "relaxed_in": "r²SCAN", "starting_structure": "a calculated one from the Alexandria database"}, "values": {"electron_mass_mₑ": 2.4, "electron_masses_by_direction_mₑ": {"along b": 1.8, "along c": 2.7, "along a": 3.0}, "electron_density_of_states_mass_mₑ": 2.3, "effective_density_of_conduction_states_at_300_K_per_cm3": 8.9e+19, "conduction_bottom_at": "zone-boundary point k = (0.5, 1, 0)", "distance_to_the_next_conduction_band_of_its_spin_eV": 0.1, "distance_to_the_conduction_bottom_of_the_other_spin_eV": 0.03, "hole_mass_mₑ": 4.1, "hole_masses_by_direction_mₑ": {"along b": 2.2, "along c": 3.9, "along a": "over 50"}, "hole_density_of_states_mass_mₑ": 4.5, "effective_density_of_valence_states_at_300_K_per_cm3": 2.4e+20, "valence_top_at": "zone-boundary point k = (0.5, 0, 0)", "distance_to_the_next_valence_band_of_its_spin_eV": 0.0, "distance_to_the_valence_top_of_the_other_spin_eV": 0.34}, "ground_state": {"method": "r²SCAN", "program": "dft", "energy_above_hull_meV_per_atom": 30, "magnetic_order": "ferromagnetic"}, "notes_on_the_results": {"notes": ["Holes, whose edge lies at the zone-boundary point k = (0.5, 0, 0): 2.21 mₑ along b, 3.89 along c and 53 along a, with a harmonic mean of 4.12. Their density-of-states mass, that of one band with both spins which would hold as many carriers as all their valleys do, is 4.54 mₑ. At the edge's own wavevector, the next band of its spin lies 0.12 eV lower. Among the states within 0.1 eV of the edge, that vertical distance falls to zero. The other spin's edge lies about 0.34 eV lower.", "HSE06 puts the conduction bottom at Γ, so the electrons' masses may differ from these.", "HSE06 puts the valence top at Γ, so the holes' masses may differ from these.", "The gap of these bands, 1.20 eV, is well under HSE06's, 2.07, so their edges may be other states than the real ones, or have other shapes.", "The remaining notes are on the crystal's structure and ground state.", "The ground state's moments on plutonium are the spins alone, without the orbital moments that spin–orbit coupling brings. The real moments on plutonium, and their order, may be quite different, or they may vanish."], "on_the_method": {"known_error": "We have no test on magnets or on bands as narrow as its holes', whose masses depend strongly on the functional, and whose real carriers often hop as small polarons."}}, "run_times": {"this_property": ["r²SCAN single point with band energies, 5 runs (12 atoms, 192 k-points, spin-polarised): from 86 s (bands at 40 k-points) to 3.1 min (bands at 320 k-points) on 16 vCPUs (Intel Xeon), summing to 11 min.", "BoltzTraP2, band interpolation and Boltzmann transport (12 atoms, 14 bands, 501 irreducible k-points): 11 s on 4 vCPUs (Intel Xeon).", "Together these used 2.9 vCPU-hours."]}}